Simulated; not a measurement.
{"material": "amorphous SiO₂/largely crystalline HfO₂ with an oxide layer of Ce, at 10.9×10¹⁴ cations/cm²", "family": "thinner and thicker dipole layers between amorphous silica and largely crystalline hafnia", "design": {"dopant": "Ce", "codopant": null, "share": 50, "cations": 12}, "added_cations_1e14_per_cm2": {"Ce": 10.88}, "method": "Learned potentials made this structure. NEP89 quenched the two films, and PET-MAD relaxed them, and then, with every mass set to 25 u, melted the middle of the stack at 5000 K, held it at 3200 K for 4.5 ps, cooled it to 1400 K in 9 ps and then to 100 K, and relaxed it. r²SCAN at 500 eV (PAW, Γ point, dipole correction) then relaxed it for up to 12 steps, towards 0.12 eV/Å. Atoms tagged 0 stayed where the potentials put them, and those tagged 2 moved as one body. The undoped stacks' and crystalline oxides' values were calculated beforehand in the DFT code, with the same PAW files. A threshold shift is the vacuum step of a blank, which is the same stack with a layer of HfO₂, less this stack's. The blank's layer has as many cations as this one. What HSE06 adds to the blank is taken from a blank with eight. No cell was tested for whether bonds still join the silica to the hafnia.", "check_against_measurements": "At this dose the method failed its check. With La, Al and Y, mean shifts from the blank were 0.37 V off, where predicting no shift gives 0.29, though the three came out in the measured order. From the stack with no layer, which wasn't the check's zero, they were 0.20 V off. The measured values were interpolated or scaled from other doses, and the other elements and quantities are unchecked at this one. No measured shift was compared for Ce.", "limits": "There is no silicon channel, gate metal or fixed charge, and the layer was put at the interface by hand. The potentials have no explicit long-range electrostatics. PET-MAD's energies favour large dipoles more than r²SCAN's do, so it probably exaggerates differences between layers. The slab's free faces can set its gap. The melt's height is fixed by an assumed volume for each oxide, which the added thickness mostly repeats.", "note": "This is one small glass. Its step scatters from glass to glass by 0.6 to 1.2 V, depending on the layer, so only the mean of many is a prediction. A state's shares are as the DFT code divides it among the atoms, and another division would give other shares.", "zero_of_the_shifts": "The blank only adds HfO₂ to HfO₂, which should shift nothing, yet its vacuum step lies 0.41 ± 0.05 V from that of the stack with no layer, for an unknown cause. So the zero of these shifts is unsure by about that much, and those from the blank were mostly more negative than the measured ones.", "threshold_shift_of_all_cells_V": {"mean": -0.742, "standard_error": 0.063, "cells": 125, "mean_from_the_stack_with_no_layer": -0.341}, "r2SCAN": {"vacuum_step_hafnia_less_silica_eV": -0.746, "slab_gap_eV": 0.835, "highest_filled_state_shares": {"O": 0.94, "Si": 0.0, "Hf": 0.05, "Ce": 0.01}, "lowest_empty_state_shares": {"O": 0.04, "Si": 0.0, "Hf": 0.0, "Ce": 0.95}, "threshold_shift_V": -1.199, "largest_force_left_eV_per_angstrom": 0.097, "dopants": {"Ce": {"effective_coordination_number": 5.75, "oxygen_bond_angstrom": 2.274, "share_of_its_oxygens_on_Si": 0.31, "share_of_its_oxygens_on_Hf": 0.55}}, "Si_O_Si_bridges": 41, "oxygens_on_one_Si": 14, "O_O_bonds": 0}, "structure_from_the_learned_potentials": {"cell_angstrom": [10.5, 10.5, 31.0], "elements": "O O O O O Si Si O O O O O O O Si O O Si O O O Si Si Si Si O O Si O O O Si O Si O O O O O O O Si O O O Si O Si O O Si Si O O Si O Si O O Si Si O O O Si O Si O O Si O Si Hf Hf Hf Hf Hf O O O O Hf O O Hf O Hf Hf Hf O O O O Hf O Hf O O O O O O O O O O O O O O O Hf Hf O Hf O Hf O O O Hf O Hf O O O O Hf O Hf O Hf Hf Hf O O O O O O O O O Hf O O Ce O O O O Ce O O O O Ce O O O O Ce O O Ce Ce O Ce O Ce O O O Ce Ce Ce Ce O O O", "tags": "111011110011111000011110100010110000011011011000010000010010110001100001212121212122212122111222111222212211211212212212111122111111212212212211111111111111111111111111111111111111", "positions_angstrom": [[6.121, 8.3, 16.799], [2.53, 7.45, 10.402], [2.404, 4.844, 10.021], [6.349, 4.383, 5.784], [6.913, 8.905, 9.388], [6.153, 8.042, 15.191], [3.039, 6.027, 11.007], [7.694, 7.742, 14.702], [3.03, 7.819, 6.136], [0.044, 4.913, 8.514], [0.088, 0.292, 9.989], [5.689, 2.469, 14.29], [7.969, 9.782, 11.871], [4.712, 6.044, 11.142], [9.063, 3.087, 13.257], [4.617, 9.996, 6.305], [5.6, 1.878, 5.79], [1.66, 4.864, 8.571], [2.139, 3.711, 7.538], [3.885, 10.297, 17.11], [7.218, 7.335, 11.389], [7.656, 3.386, 10.769], [2.481, 8.755, 9.446], [7.954, 4.515, 6.048], [6.292, 6.156, 10.736], [3.749, 8.804, 8.485], [10.024, 2.492, 7.47], [2.183, 3.877, 5.918], [6.533, 2.699, 9.903], [4.959, 3.397, 7.864], [7.025, 4.809, 11.294], [0.809, 8.895, 13.657], [3.728, 3.622, 5.488], [8.817, 10.15, 6.184], [9.662, 0.844, 5.453], [1.021, 2.878, 5.322], [1.15, 9.013, 8.483], [2.231, 8.498, 14.298], [6.395, 6.322, 9.14], [2.187, 6.271, 7.976], [2.49, 5.782, 12.485], [3.528, 2.007, 11.639], [5.723, 0.973, 8.263], [9.358, 8.521, 9.952], [2.563, 10.05, 10.391], [6.803, 7.678, 8.335], [1.872, 5.429, 5.509], [10.202, 9.527, 8.967], [5.679, 7.827, 7.166], [3.838, 4.72, 19.843], [5.149, 3.364, 6.236], [10.038, 2.383, 5.842], [9.385, 9.998, 7.686], [8.171, 4.303, 7.664], [5.798, 0.552, 6.681], [3.717, 3.389, 12.495], [9.48, 3.697, 8.412], [8.848, 3.365, 5.302], [0.907, 9.888, 12.366], [4.233, 8.568, 6.971], [7.896, 8.687, 10.708], [9.031, 3.389, 9.913], [7.244, 10.468, 6.301], [8.555, 5.945, 5.532], [9.135, 7.288, 6.251], [1.878, 1.754, 11.517], [5.251, 2.305, 9.042], [8.223, 7.359, 7.61], [0.26, 7.228, 6.429], [1.817, 6.752, 6.464], [8.934, 8.699, 5.45], [1.298, 0.287, 11.091], [0.851, 1.436, 25.262], [4.861, 5.105, 21.534], [3.446, 3.187, 24.177], [10.258, 8.738, 21.27], [8.694, 6.686, 24.154], [1.246, 3.04, 21.758], [2.329, 4.935, 23.881], [8.85, 6.57, 22.044], [7.574, 4.937, 23.869], [2.474, 2.998, 20.073], [4.816, 3.191, 25.65], [7.258, 10.181, 25.687], [6.11, 1.435, 25.273], [8.882, 10.2, 22.038], [3.446, 6.688, 24.174], [7.802, 3.192, 19.89], [8.692, 10.186, 24.153], [2.003, 3.184, 25.698], [3.648, 1.359, 19.917], [9.039, 2.686, 18.009], [0.023, 9.586, 19.356], [6.111, 4.936, 25.27], [10.061, 3.186, 25.629], [0.855, 4.934, 25.264], [7.766, 0.026, 18.354], [6.496, 1.74, 20.592], [1.193, 4.651, 19.671], [4.856, 1.443, 23.692], [4.856, 8.437, 23.69], [7.26, 6.687, 25.685], [2.001, 6.687, 25.69], [3.607, 10.211, 22.11], [7.575, 8.436, 23.866], [10.103, 1.44, 23.672], [6.015, 4.494, 15.945], [9.049, 3.232, 21.894], [10.104, 8.44, 23.674], [5.848, 6.959, 20.872], [0.944, 10.224, 21.727], [6.112, 8.434, 25.269], [7.74, 6.486, 20.46], [7.259, 3.188, 25.687], [0.855, 8.438, 25.261], [3.658, 6.698, 22.053], [3.444, 10.19, 24.173], [4.815, 10.19, 25.645], [1.336, 5.975, 17.408], [2.0, 10.187, 25.694], [0.578, 1.283, 15.231], [2.384, 1.64, 14.574], [4.823, 1.251, 21.582], [8.101, 3.84, 14.349], [10.062, 6.688, 25.628], [4.815, 6.688, 25.65], [3.96, 3.172, 21.93], [4.661, 8.577, 21.444], [4.21, 0.809, 12.486], [5.853, 10.035, 17.676], [3.176, 8.555, 20.024], [9.725, 0.68, 18.403], [8.692, 3.187, 24.154], [10.466, 1.431, 21.577], [2.328, 1.439, 23.879], [10.103, 4.935, 23.676], [3.943, 6.195, 17.525], [2.33, 8.44, 23.88], [4.854, 4.941, 23.691], [1.046, 5.845, 14.797], [10.059, 10.192, 25.627], [7.574, 1.436, 23.875], [5.051, 6.956, 14.704], [7.45, 10.291, 20.498], [3.474, 4.635, 15.128], [9.835, 1.715, 13.61], [2.39, 10.189, 18.618], [5.782, 1.372, 16.664], [0.429, 3.256, 15.618], [0.9, 1.66, 19.597], [0.757, 0.644, 17.107], [7.386, 2.712, 16.304], [10.152, 7.79, 13.385], [2.636, 3.208, 17.961], [6.714, 4.599, 20.971], [5.596, 9.575, 19.593], [2.389, 6.712, 19.23], [8.033, 2.589, 12.095], [8.936, 5.022, 19.656], [4.044, 2.139, 10.087], [10.121, 4.29, 12.928], [4.402, 0.773, 14.631], [2.15, 8.287, 17.632], [0.014, 9.842, 14.748], [5.324, 4.521, 13.971], [1.782, 4.11, 13.698], [9.166, 5.4, 16.435], [2.796, 6.946, 15.77], [6.512, 3.522, 18.363], [9.348, 6.045, 14.532], [8.324, 8.386, 20.205], [0.772, 7.018, 20.874], [8.451, 0.802, 15.654], [8.336, 9.982, 13.991], [4.464, 4.129, 17.542], [0.208, 4.271, 17.555], [0.013, 4.939, 21.475], [8.932, 1.355, 20.189], [6.104, 10.038, 21.957], [5.97, 9.594, 14.569]]}, "structure_after_r2SCAN": {"cell_angstrom": [10.5, 10.5, 31.0], "elements": "O O O O O Si Si O O O O O O O Si O O Si O O O Si Si Si Si O O Si O O O Si O Si O O O O O O O Si O O O Si O Si O O Si Si O O Si O Si O O Si Si O O O Si O Si O O Si O Si Hf Hf Hf Hf Hf O O O O Hf O O Hf O Hf Hf Hf O O O O Hf O Hf O O O O O O O O O O O O O O O Hf Hf O Hf O Hf O O O Hf O Hf O O O O Hf O Hf O Hf Hf Hf O O O O O O O O O Hf O O Ce O O O O Ce O O O O Ce O O O O Ce O O Ce Ce O Ce O Ce O O O Ce Ce Ce Ce O O O", "tags": "111011110011111000011110100010110000011011011000010000010010110001100001212121212122212122111222111222212211211212212212111122111111212212212211111111111111111111111111111111111111", "positions_angstrom": [[5.886, 8.114, 16.69], [2.537, 7.438, 10.406], [2.409, 4.835, 10.018], [6.349, 4.383, 5.784], [6.916, 8.904, 9.391], [6.021, 7.951, 15.083], [3.042, 6.013, 11.01], [7.584, 7.652, 14.663], [3.03, 7.819, 6.136], [0.044, 4.913, 8.514], [0.065, 0.335, 9.924], [5.515, 2.481, 14.312], [7.917, 9.77, 11.908], [4.718, 6.011, 11.144], [8.868, 2.982, 13.208], [4.617, 9.996, 6.305], [5.6, 1.878, 5.79], [1.66, 4.864, 8.571], [2.139, 3.711, 7.538], [3.616, 10.203, 16.799], [7.201, 7.341, 11.392], [7.627, 3.397, 10.72], [2.479, 8.743, 9.447], [7.954, 4.515, 6.048], [6.29, 6.16, 10.726], [3.749, 8.804, 8.485], [10.024, 2.492, 7.47], [2.183, 3.877, 5.918], [6.488, 2.776, 9.846], [4.959, 3.397, 7.864], [7.055, 4.83, 11.278], [0.66, 8.856, 13.52], [3.728, 3.622, 5.488], [8.817, 10.15, 6.184], [9.662, 0.844, 5.453], [1.021, 2.878, 5.322], [1.15, 9.013, 8.483], [2.084, 8.419, 14.111], [6.384, 6.324, 9.136], [2.187, 6.271, 7.976], [2.508, 5.738, 12.488], [3.478, 1.968, 11.612], [5.723, 0.973, 8.263], [9.36, 8.542, 9.98], [2.526, 10.031, 10.408], [6.803, 7.678, 8.335], [1.872, 5.429, 5.509], [10.202, 9.527, 8.967], [5.679, 7.827, 7.166], [3.507, 4.682, 19.659], [5.149, 3.364, 6.236], [10.038, 2.383, 5.842], [9.385, 9.998, 7.686], [8.171, 4.303, 7.664], [5.798, 0.552, 6.681], [3.648, 3.353, 12.456], [9.48, 3.697, 8.412], [8.848, 3.365, 5.302], [0.757, 9.917, 12.297], [4.233, 8.568, 6.971], [7.888, 8.692, 10.718], [9.026, 3.372, 9.91], [7.244, 10.468, 6.301], [8.555, 5.945, 5.532], [9.135, 7.288, 6.251], [1.823, 1.756, 11.48], [5.221, 2.298, 9.026], [8.223, 7.359, 7.61], [0.26, 7.228, 6.429], [1.817, 6.752, 6.464], [8.934, 8.699, 5.45], [1.245, 0.294, 11.043], [0.432, 1.38, 25.061], [4.507, 5.058, 21.364], [3.026, 3.13, 23.976], [9.881, 8.7, 21.038], [8.275, 6.63, 23.953], [0.852, 3.01, 21.605], [1.91, 4.879, 23.68], [8.44, 6.498, 21.839], [7.155, 4.881, 23.668], [2.123, 2.945, 19.946], [4.397, 3.134, 25.45], [6.839, 10.124, 25.486], [5.691, 1.379, 25.072], [8.508, 10.161, 21.827], [3.027, 6.632, 23.973], [7.469, 3.105, 19.747], [8.273, 10.13, 23.952], [1.584, 3.128, 25.497], [3.296, 1.308, 19.713], [8.716, 2.674, 17.871], [-0.305, 9.539, 19.094], [5.692, 4.88, 25.07], [9.641, 3.13, 25.428], [0.436, 4.878, 25.063], [7.381, -0.118, 18.202], [6.149, 1.674, 20.437], [0.87, 4.618, 19.523], [4.436, 1.386, 23.491], [4.437, 8.38, 23.489], [6.84, 6.63, 25.484], [1.582, 6.63, 25.49], [3.219, 10.162, 21.899], [7.156, 8.38, 23.665], [9.684, 1.384, 23.471], [5.837, 4.534, 15.873], [8.635, 3.143, 21.663], [9.684, 8.384, 23.473], [5.481, 6.902, 20.725], [0.569, 10.18, 21.485], [5.693, 8.378, 25.068], [7.361, 6.433, 20.247], [6.84, 3.131, 25.486], [0.436, 8.381, 25.06], [3.25, 6.629, 21.822], [3.025, 10.133, 23.972], [4.396, 10.133, 25.444], [1.167, 5.855, 17.242], [1.581, 10.131, 25.494], [0.356, 1.242, 15.203], [2.17, 1.601, 14.486], [4.457, 1.185, 21.403], [7.92, 3.822, 14.247], [9.642, 6.631, 25.427], [4.396, 6.632, 25.449], [3.568, 3.117, 21.722], [4.276, 8.519, 21.283], [4.124, 0.771, 12.481], [5.523, 9.864, 17.52], [2.775, 8.512, 19.859], [9.319, 0.595, 18.092], [8.273, 3.131, 23.953], [10.081, 1.38, 21.367], [1.908, 1.382, 23.678], [9.684, 4.878, 23.475], [3.74, 6.24, 17.442], [1.911, 8.384, 23.68], [4.434, 4.885, 23.49], [0.84, 5.823, 14.631], [9.64, 10.136, 25.426], [7.155, 1.38, 23.675], [4.943, 6.898, 14.499], [7.081, 10.23, 20.321], [3.282, 4.594, 15.091], [9.469, 1.55, 13.654], [2.038, 10.164, 18.498], [5.638, 1.172, 16.462], [0.201, 3.23, 15.462], [0.551, 1.67, 19.434], [0.611, 0.655, 17.054], [7.117, 2.7, 16.212], [9.931, 7.827, 13.263], [2.324, 3.17, 17.811], [6.336, 4.544, 20.731], [5.169, 9.5, 19.419], [2.062, 6.637, 19.12], [7.871, 2.52, 12.02], [8.594, 4.961, 19.499], [4.021, 2.097, 10.074], [10.005, 4.091, 12.833], [4.212, 0.721, 14.644], [1.867, 8.239, 17.418], [-0.068, 9.764, 14.692], [5.15, 4.546, 13.889], [1.652, 4.038, 13.636], [8.973, 5.374, 16.333], [2.568, 6.981, 15.709], [6.159, 3.357, 18.17], [9.198, 5.943, 14.414], [7.973, 8.327, 20.008], [0.399, 6.979, 20.683], [8.618, 0.692, 15.948], [8.262, 9.851, 14.035], [4.147, 4.154, 17.423], [-0.038, 4.174, 17.462], [-0.38, 4.894, 21.308], [8.577, 1.249, 19.928], [5.721, 9.975, 21.77], [5.924, 9.524, 14.522]]}, "run_times": ["melt and quench of 2 cells with the learned potential PET-MAD, 64 runs (180 atoms): 2,544 to 5,465 s each on 4 vCPUs (AMD EPYC, Intel Xeon).", "r²SCAN relaxation, 127 runs (180 atoms): 558 to 12,392 s each on 16 vCPUs (AMD EPYC, Intel Xeon).", "HSE06 single point, 4 runs (180 atoms): 775 to 987 s each on 16 vCPUs (AMD EPYC, Intel Xeon)."]}